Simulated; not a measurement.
{"formula": "Li2CaSiSe4", "space_group": "I-42m", "property": "relaxed structure and formation energy", "method": {"name": "r²SCAN", "program": "dft", "known_error": "On compounds other than oxides and halides in our tests, it missed measured formation enthalpies by 0.06 eV per atom and volumes by 1.6% on average. Its competing phases and elements may have used any of our builds. Put on one zero, their energies agreed within 0.13 meV per atom in nine of ten, but about one magnetic run in fifty ended in another state."}, "notes": ["A learned potential took the relaxation's first steps, and DFT finished it. No distortion of lower symmetry was looked for, except any that an order of spins or orbitals brings, so the crystal may be unstable against one.", "The hull is built from a list of measured and predicted phases of these elements, in the same method. Most of those were relaxed by a learned potential and then loosely by DFT, which in a few left the potential's cell as it was.", "The formation energy is relative to bcc Li, fcc Ca, diamond Si and trigonal Se.", "Our list of phases has no other structure of this formula, so none was compared.", "The gap in r²SCAN is typically 20 to 30% too narrow, by our tests."], "values": {"formation_energy_eV_per_atom": -1.326, "energy_above_hull_meV_per_atom": 17, "cohesive_energy_eV_per_atom": 3.83, "band_gap_eV": 2.27, "gap_is_direct": true, "least_direct_gap_eV": 2.27, "density_g_per_cm3": 3.66, "volume_Å3_per_atom": 22.55, "magnetic_order": "none", "dimensions_of_bonding": 3, "is_polar": false, "nearest_neighbours_Å": {"Si–Se": 2.27, "Li–Se": 2.56, "Ca–Se": 3.19}, "neighbours": {"Li": "4 Se at 2.56 Å [LiSe₄, with angles of 94 and 151°]", "Ca": "8 Se (4 at 3.19 and 4 at 3.22 Å) [CaSe₈ triangular dodecahedron]", "Si": "4 Se at 2.27 Å [SiSe₄ tetrahedron]", "Se": "1 Si at 2.27 Å, 2 Li at 2.56 Å and 2 Ca at 3.19 and 3.22 Å"}, "shortest_distances_of_other_pairs_Å": {"Li–Li": 3.87, "Ca–Si": 3.87, "Li–Ca": 3.92, "Li–Si": 3.92}, "lowest_mixture_of_other_formulas": [{"formula": "Li4SiSe4", "space_group": "P4_2/nmc", "share_of_atoms": 0.562, "formation_energy_eV_per_atom": -1.18, "structure_is_from": "our own calculations"}, {"formula": "Ca2SiSe4", "space_group": "Pnma", "share_of_atoms": 0.438, "formation_energy_eV_per_atom": -1.553, "structure_is_from": "the Materials Project"}], "energy_above_that_mixture_meV_per_atom": 17}, "structure": {"cell": {"a": 6.824, "c": 7.75}, "sites": [["Li", "4d", 0, 0.5, 0.25], ["Ca", "2a", 0, 0, 0], ["Si", "2b", 0, 0, 0.5], ["Se", "8i", 0.1938, 0.1938, 0.3333]], "relaxed_in": "r²SCAN", "before_relaxation": {"source": "a calculated one, made by putting other elements into a structure from the Materials Project or the Crystallography Open Database and relaxing it with the learned potential PET-OMat", "space_group": "I-42m", "cell": {"a": 6.874, "c": 7.754}, "sites": [["Li", "4d", 0, 0.5, 0.25], ["Ca", "2a", 0, 0, 0], ["Si", "2b", 0, 0, 0.5], ["Se", "8i", 0.1934, 0.1934, 0.3307]]}}, "notes_on_the_results": {"notes": ["Through its 4 Se, Li shares edges with 4 Ca, and corners with 4 Li (Li–Se–Li 141°) and 4 Si. Through its 8 Se, Ca shares edges with 8 Li and 2 Si, and corners with 8 Ca and 4 Si. Through its 4 Se, Si shares edges with 2 Ca, and corners with 8 Li and 4 Ca.", "No moments survive from a start with parallel spins.", "The band gap is direct, at the zone-boundary point k = (0, 0, 1). Here k is in the reciprocal axes of the conventional cell."]}, "run_times": {"relaxation_and_ground_state": ["The learned potential PET-MAD, first guess at the structure, which DFT may not use (8 atoms): 12 s on 4 vCPUs (AMD EPYC).", "r²SCAN single point, 2 runs (8 atoms): 11 s (75 k-points, spin-polarised) and 13 s (6×6×6 k-mesh) on 4 vCPUs.", "r²SCAN relaxation (8 atoms, 75 k-points, 5 steps): 12 s on 4 vCPUs (Intel Xeon 6975P-C).", "r²SCAN single point with band energies, 2 runs (8 atoms, 75 k-points): 8 s (bands at 10 k-points) and 11 s (bands at 59 k-points) on 4 vCPUs (Intel Xeon 6975P-C).", "Together these used 4.5 vCPU-minutes."]}}